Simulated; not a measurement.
{"formula": "C12H14Cl2I4N2Pb", "space_group": "P2_1/c", "property": "refractive index and optical absorption", "method": {"name": "r²SCAN with spin–orbit coupling, by independent particles, with the shift that would give HSE06's gap without the coupling, and without excitons, local fields or phonons", "program": "dft", "known_error": "In our tests it missed 15 measured gaps of compounds of Tl, Pb or Bi by 0.4 eV on average, mostly too low, and eight refractive indices were 4% too high."}, "notes": ["Each transition is smeared by 0.1 eV, which limits how well an onset is placed.", "Local fields would lower the index and the absorption most for light polarised perpendicular to its layers. In our tests on four layered semiconductors, that index less the one within the layers was 0.2 to 0.6 too high, so a large birefringence may be half the real one, and a small one many times too small or of the wrong sign.", "In our tests on five halides of Tl or Pb, HSE06's gap with the coupling was 0.4 to 1.0 eV narrower than the measured one.", "The remaining notes are on the crystal's structure and ground state.", "Without spin–orbit coupling, the gap in r²SCAN+rVV10 of a halide of Tl or Pb is typically about 10% too narrow.", "With spin–orbit coupling a gap in r²SCAN+rVV10 is usually too narrow, so it needn't be nearer the real one than the gap without."], "caution": "The crystal's structure or ground state is in some doubt; see the notes after the results.", "values": {"refractive_index_at_long_wavelengths": 2.03, "electronic_permittivity": 4.1, "refractive_index_at_589_nm": 2.23, "refractive_index_at_589_nm_by_polarisation": {"along b": 2.15, "at 9° from a": 2.22, "nearly perpendicular to the ab plane": 2.31}, "birefringence_at_long_wavelengths": 0.183, "birefringence_at_589_nm": 0.158, "abbe_number": null, "onset_of_direct_absorption_at_1_per_μm_eV": 2.13, "onset_above_band_gap_eV": 0.0, "onset_of_direct_absorption_at_10_per_μm_eV": 2.93, "direct_absorption_at_589_nm_per_μm": 0, "efficiency_of_an_ideal_solar_cell_0.5_μm_thick_by_direct_absorption_percent": 18.5}, "structure": {"cell": {"a": 15.25, "b": 8.019, "c": 9.043, "beta": 99.7}, "sites": [["N", "4e", 0.1854, -0.0057, 0.4649], ["H", "4e", 0.1355, 0.0622, 0.5013], ["H", "4e", 0.1729, 0.6309, 0.9834], ["H", "4e", 0.1816, 0.0087, 0.3504], ["H", "4e", 0.2404, 0.5438, 0.2577], ["H", "4e", 0.3213, 0.1267, 0.3507], ["H", "4e", 0.3918, 0.0089, 0.8968], ["H", "4e", 0.4732, 0.1824, 0.4913], ["Pb", "2a", 0, 0, 0], ["C", "4e", 0.2735, 0.0378, 0.5469], ["C", "4e", 0.2913, 0.0059, 0.6996], ["C", "4e", 0.3369, 0.1027, 0.4702], ["C", "4e", 0.3761, 0.0358, 0.7779], ["C", "4e", 0.4218, 0.1335, 0.5484], ["C", "4e", 0.4406, 0.0973, 0.7006], ["I", "4e", 0.0401, 0.1692, 0.6961], ["I", "4e", 0.208, 0.5731, 0.5798], ["Cl", "4e", 0.4512, 0.6236, 0.7052]], "relaxed_in": "r²SCAN+rVV10", "starting_structure": "a measured one from the Crystallography Open Database"}, "ground_state": {"method": "r²SCAN+rVV10", "program": "dft", "energy_above_hull_meV_per_atom": 164, "magnetic_order": "none"}, "notes_on_the_results": {"notes": ["Every transition is moved up by 0.29 eV, which without the coupling would make the least direct gap 2.85 eV, as in HSE06. The coupling narrows r²SCAN's least direct gap by 0.73 eV, to 1.84 eV, which the shift makes 2.13 eV. It narrows r²SCAN's band gap by 0.73 eV, and the same change turns the 2.85 eV in HSE06 into 2.13 eV.", "Some polarisation reaches 1 per μm at 2.13 eV, and at 2.45 eV all of them do, a spread of 0.32 eV. The first polarisation lies along b and the last nearly perpendicular to the bc plane, 90° apart.", "Up to 9 eV, the mean ε₂, smoothed by 0.1 eV, has peaks of 2.4 at 3.8 eV, 5.5 at 5.4 eV and 3.1 at 7.6 eV.", "The mean index rises by 0.0319 from 656 to 486 nm, for an Abbe number of 38.6, which doesn't count, since the crystal absorbs at or near those wavelengths.", "Sunlight (AM1.5G) offers 12.0 mA/cm² above the band gap of 2.13 eV, of which a film 500 nm thick on a mirror, with no reflection at its front, absorbs 11.0. With only the radiative loss of a perfect absorber with that gap, a film's efficiency would be 18.5%.", "Without the coupling, by the same functional and shift, absorption would reach 1 per μm at 2.97 eV, which is 0.12 eV above its band gap of 2.85 eV; the spread between polarisations would be 0.70 eV; the index at 589 nm would be 2.10; the Abbe number would be 10.7; a film's efficiency would be 5.3%.", "The remaining notes are on the crystal's structure and ground state.", "The ground state's band edges weren't searched for again with spin–orbit coupling, so its gap with that may be too wide."]}, "run_times": {"this_property": ["r²SCAN single point, 2 runs (70 atoms): 15 s (12 k-points) and 27 s (36 k-points) on 16 vCPUs (AMD EPYC).", "r²SCAN single point with band energies, 2 runs (70 atoms, 12 k-points): 16 s (bands at 14 k-points) and 40 s (bands at 63 k-points) on 16 vCPUs (AMD EPYC).", "HSE06 single point with band energies (70 atoms, 9 k-points, bands at 7 k-points): 40 s on 32 vCPUs (AMD EPYC).", "r²SCAN+SOC single point with band energies (70 atoms, 12 k-points, with a search for the band edges over many further k-points): 48 s on 16 vCPUs (AMD EPYC).", "r²SCAN+SOC single point with independent-particle optics (70 atoms, 12 k-points, 96-point k-mesh for the optics, 784 bands): 12 min on 16 vCPUs (AMD EPYC).", "r²SCAN single point with independent-particle optics, 2 runs (70 atoms, 392 bands): 74 s (18 k-points, k·p interpolation between the k-points) and 86 s (12 k-points, 96-point k-mesh for the optics) on 16 vCPUs (AMD EPYC).", "Together these used 5.0 vCPU-hours."]}}